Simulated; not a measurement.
{"formula": "YbNi2", "space_group": "Fd-3m", "property": "phonon-limited electrical resistivity", "method": {"name": "An attempt at harmonic phonons and their coupling to the electrons by linear response in r²SCAN, without spin–orbit coupling, and then at the Boltzmann equation, whose result our own script scales to the converged plasma energy", "program": "dft", "known_error": "In our tests it gave 0.35 to 1.6 times the measured resistivities of 37 compounds, and typically 0.85 times, but no crystal in those tests has f electrons among its bands."}, "notes": ["The remaining notes are on the crystal's structure and ground state.", "r²SCAN binds trivalent Yb too weakly, by about 0.6 eV for each Yb atom beyond its usual error, and divalent YbCl₂ by 0.4, in our tests against measurement. It also puts Yb's filled 4f levels too high, which narrows the gap of a compound of divalent Yb or closes it."], "caution": "Some of these results are doubtful; see the notes after them.", "structure": {"origin_choice": 2, "cell": {"a": 7.051}, "sites": [["Yb", "8a", 0.125, 0.125, 0.125], ["Ni", "16d", 0.5, 0.5, 0.5]], "relaxed_in": "r²SCAN", "starting_structure": "a measured one from the Crystallography Open Database"}, "values": {"resistivity_300K_microohm_cm": null}, "ground_state": {"method": "r²SCAN", "program": "dft", "energy_above_hull_meV_per_atom": 0, "magnetic_order": "ferromagnetic"}, "notes_on_the_results": {"notes": ["No value is given. The ground state has moments, which a run in PBEsol didn't keep, and this calculation is of the crystal without them.", "The run's numbers follow all the same. They may be far off.", "The DFT code relaxed the crystal again in r²SCAN, where its volume is 0.2% smaller. Linear response gave its harmonic phonons and their coupling to the electrons, on a mesh that stands for a supercell 12 Å wide. The electrons' smearing of 0.4 eV, with which the phonons were calculated, can hide a weak charge-density wave. For the sums over the Fermi surface, the phonons and their coupling were interpolated onto a much denser mesh.", "By the Boltzmann equation, phonons give a perfect crystal 19.2 μΩ cm at 300 K.", "Carriers, in r²SCAN: a plasma energy of 3.48 eV, 1.81 states per eV per atom at the Fermi level, and a root mean square speed of 0.19 × 10⁶ m/s.", "Scattering: λ = 0.23, and λ_tr = 0.23 with each collision counted by how much it turns the current. Half of λ_tr comes from phonons under 20.4 meV. The lifetime, by Drude's formula, is 21.0 fs.", "In μΩ cm, the resistivity is 1207 λ_tr over the square of the plasma energy in eV, times 0.95 for how fully 300 K excites the phonons, and times 0.87 for the rest: the current favours the states that scatter least, and the bands change within kT of the Fermi level. With only the temperature and the phonons' excitation changed, as in Ziman's formula, it rises by 0.365% per K at 300 K, and falls to 2.80 μΩ cm at 77 K, where that formula errs high. Half of the resistivity at 77 K comes from phonons under 16.6 meV.", "The mean free path, weighted by the current, is 5.43 nm. A square wire 8 nm wide along an edge of the cubic cell would have 30.3 μΩ cm, if its walls scatter every electron diffusely. Wires in other directions may differ: in our two tests on cubic metals, they gave up to 7% more in NiAl, and about twice as much in ReO₃.", "By Drude's formula, the resistivity is scaled from the plasma energy on the Fermi surface's mesh to the converged one. The mean free path isn't scaled, and its change with the mesh isn't given. With an eighth of the points on the mesh for the Fermi surface, the resistivity comes out 2% higher, and the wire's differs by 2%. The full mesh's density of states is within 3% of the converged one. The phonons' own mesh wasn't refined. At q = (0.5, 0.5, 0.5) in the reciprocal axes of the cell that is given, where a distortion would double the primitive cell, the phonons are merely interpolated, so an instability there could be missed.", "Spin fluctuations are left out, and if they are strong here they would add to the resistivity. r²SCAN treats the f electrons of Yb as ordinary band electrons, which is wrong where they are nearly localised. Their repulsion, which is left out, makes them heavier and scatters the carriers, so the real resistivity may be several times higher. Spin–orbit coupling is left out, which may matter with Yb.", "The remaining notes are on the crystal's structure and ground state.", "Learned potentials relaxed some other structures of this formula and put them higher, and DFT didn't calculate them, so one may still be lower.", "DFT often gives a metal weak moments that the real one lacks, so this one's may not be real.", "Spin–orbit coupling takes the ground state's density of states at the Fermi level from 1.66 to 2.73 per eV per atom. So large a change may come from a sharp peak, and is then unreliable."]}, "run_times": {"this_property": ["r²SCAN single point, 2 runs (6 atoms): 6 s (5×5×5 k-mesh) and 8 s (1,024 k-points) on 4 vCPUs (AMD EPYC).", "r²SCAN relaxation (6 atoms, 432 k-points, 5 steps): 10 s on 4 vCPUs (AMD EPYC).", "r²SCAN DFPT electron–phonon coupling with its ground state, Boltzmann resistivity and Eliashberg equations (6 atoms, 432 k-points, 16-point q-mesh, 8,192-point fine k- and q-mesh): 32 min on 16 vCPUs (AMD EPYC).", "Together these used 8.5 vCPU-hours."]}}